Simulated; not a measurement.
{"material": "amorphous Si₂₃As₁₁Se₅₈Te₈", "family": "selector and phase-change alloys", "design": {"base": "Se", "second": "Te", "second_percent": 8, "third": "As", "third_percent": 11, "fourth": "Si", "fourth_percent": 23}, "nominal_atomic_percent": {"As": 11.0, "Se": 58.0, "Si": 23.0, "Te": 8.0}, "method": "One cell of this glass, which learned potentials quenched from the melt and DFT then relaxed. One cell's values scatter about the glass's. The melts were cooled under a load, which was chosen to bring six trial glasses near their measured densities. So fast a quench leaves more disorder than a real glass has, and the composition may really crystallise or unmix. VASP then calculated the cells in r²SCAN+rVV10 at one k-point, without spin. A learned potential proposes how the ions follow a strain or a field, and directions in which it slides are pinned. That can leave one cell's modulus a fifth too high. The moduli are Voigt's averages, an upper bound. Neighbours are counted within 0.4 Å of the sum of their covalent radii but not across four-membered rings, and their means are over the atoms. The mean bond length averages each kind of bond's median. The formation energy is from the elements' crystals and molecules, with no correction. The electrons' responses are plain r²SCAN's. The spectrum is of independent electrons on a finer mesh, with the empty bands raised by HSE06's shift. Tauc's line is fitted where α is 100,000 to 400,000 per cm. The index is at 1550 nm, from that spectrum alone. The index leaves out the defects' absorption, below the Tauc gap or under 0.25 eV in r²SCAN. A nearly gapless cell's index can be a fifth from the others'.", "check_against_measurements": {"summary": "Against measurements on chalcogenide films and glasses, this method's mean error, and its root-mean-square error in a change, were: density 3% low and 4% (32 cases, and 1 with no value); Young's modulus 14% low and 20% (32 cases); index 7% high and 11% (18 cases); dielectric constant κ 4% high and 24% (8 cases, and 2 with no value); Tauc gap 22% low and 29% (27 cases). Over amorphous materials of all sorts, they were 1% high and 2% for 50 bond lengths, and 1% high and 13% for 53 coordination numbers. Between like materials the Tauc gap did no better than predicting no change. There were too few cases to judge dielectric constant κ. No formation energy or thermal conductivity was compared.", "properties": {"density": {"bar": "met", "least_change_taken_as_resolved": "10%"}, "Young's modulus": {"bar": "missed, with an error in a change of 20%, against a bar of 13% and 44% for predicting no change", "least_change_taken_as_resolved": "22%"}, "refractive index": {"bar": "missed, with an error in a change of 11%, against a bar of 3.5% and 22% for predicting no change", "least_change_taken_as_resolved": "13%"}, "mean bond length": {"bar": "missed, with an error in a change of 2.7% among films, against a bar of 2% and 22% for predicting no change", "least_change_taken_as_resolved": "4%"}, "mean coordination number": {"bar": "missed, with an error in a change of 13% (15% among films), against a bar of 10% and 69% for predicting no change", "least_change_taken_as_resolved": "17%"}}, "failed": {"Tauc gap, between like materials": "an error in a change of 29%, against a bar of 9% and 24% for predicting no change"}}, "atoms_in_the_cell": {"As": 12, "Se": 59, "Si": 23, "Te": 8}, "density_g_per_cm3": 3.629, "youngs_modulus_gpa": 11.129, "mean_coordination": 2.588, "mean_bond_length_angstrom": 2.361, "formation_energy_ev_per_atom": -0.267, "static_dielectric_constant": 7.334, "refractive_index": 2.301, "tauc_gap_ev": 1.659, "bulk_modulus_gpa": 9.696, "shear_modulus_gpa": 4.252, "electronic_dielectric_constant": 5.249, "hse06_gap_between_levels_at_gamma_ev": 0.763, "failures": [], "structure_from_the_learned_potential": {"cubic_cell_side_angstrom": 14.772, "positions_angstrom": {"As": [[10.091, 13.306, 11.234], [9.14, 8.012, 12.623], [0.587, 7.918, 6.492], [6.502, 5.77, 7.712], [12.616, 12.814, 6.776], [4.409, 14.654, 3.726], [1.929, 8.968, 8.312], [1.317, 5.605, 7.095], [14.154, 7.28, 9.952], [0.841, 4.994, 13.639], [5.382, 13.834, 0.104], [7.694, 1.589, 2.404]], "Se": [[10.984, 1.067, 3.387], [4.322, 3.1, 9.641], [8.52, 13.395, 8.078], [0.068, 12.286, 12.044], [11.922, 7.961, 1.477], [2.896, 14.427, 10.248], [8.356, 3.879, 3.075], [10.223, 7.069, 4.764], [11.371, 13.032, 13.271], [6.301, 11.888, 5.799], [13.289, 4.571, 13.318], [7.344, 4.54, 11.111], [12.917, 9.491, 12.861], [2.078, 0.488, 3.556], [6.487, 7.283, 5.848], [4.361, 9.052, 0.797], [1.64, 1.093, 7.015], [1.364, 3.583, 0.809], [5.399, 11.752, 9.401], [9.359, 9.952, 6.862], [4.388, 5.703, 12.661], [4.777, 12.378, 12.941], [10.948, 2.11, 12.591], [9.596, 2.731, 9.054], [14.537, 2.792, 4.011], [3.314, 8.554, 4.486], [6.729, 8.253, 12.538], [1.916, 8.78, 12.629], [11.675, 0.242, 7.114], [11.291, 4.011, 5.594], [4.743, 5.822, 2.81], [13.424, 7.076, 7.697], [8.524, 1.537, 5.847], [5.313, 0.363, 7.374], [8.197, 11.934, 11.961], [14.646, 0.975, 13.251], [13.892, 6.319, 4.186], [13.336, 2.504, 10.076], [14.232, 13.153, 8.523], [1.393, 3.84, 11.568], [8.291, 2.273, 0.193], [9.788, 12.838, 4.563], [0.797, 10.699, 0.535], [14.233, 13.28, 4.988], [6.663, 0.304, 10.719], [9.428, 9.765, 14.262], [12.219, 4.147, 1.741], [8.814, 6.43, 8.108], [12.415, 9.806, 4.638], [11.03, 5.444, 10.787], [1.445, 7.227, 1.437], [5.426, 7.3, 9.275], [2.705, 12.528, 6.936], [8.916, 10.03, 3.017], [4.226, 1.9, 12.969], [8.238, 6.861, 1.335], [0.088, 9.564, 9.737], [3.557, 5.046, 6.258], [11.426, 11.591, 10.103]], "Si": [[14.17, 2.922, 1.752], [12.148, 7.718, 3.731], [6.277, 13.065, 7.76], [3.656, 3.738, 11.738], [3.214, 14.51, 7.962], [10.179, 9.335, 4.824], [9.8, 2.766, 4.387], [2.187, 8.934, 0.129], [11.213, 3.155, 10.57], [12.833, 4.303, 3.931], [9.711, 8.57, 1.409], [8.54, 11.985, 6.279], [6.24, 12.873, 11.246], [4.498, 6.645, 4.944], [13.199, 2.48, 12.376], [0.265, 10.291, 13.114], [0.766, 13.739, 6.762], [9.102, 4.892, 9.704], [4.514, 1.144, 10.839], [12.638, 11.609, 12.034], [6.103, 6.446, 11.295], [3.475, 7.645, 2.379], [10.257, 0.141, 5.36]], "Te": [[1.979, 6.579, 9.505], [8.061, 14.73, 13.842], [7.618, 13.026, 1.208], [9.414, 5.851, 14.098], [5.073, 1.855, 2.174], [1.494, 13.755, 1.514], [3.977, 12.475, 2.131], [13.485, 0.662, 0.729]]}}, "structure_relaxed_by_dft": {"cubic_cell_side_angstrom": 14.897, "positions_angstrom": {"As": [[10.228, 13.085, 11.321], [9.07, 8.09, 12.911], [0.468, 8.061, 6.626], [5.896, 6.328, 8.294], [12.587, 12.974, 6.961], [4.661, 14.659, 3.523], [2.226, 9.011, 8.224], [1.178, 5.715, 7.08], [14.765, 7.529, 10.241], [0.827, 4.979, 13.409], [6.131, 13.804, 14.569], [7.758, 1.428, 2.03]], "Se": [[11.291, 0.878, 3.339], [4.587, 2.842, 9.845], [8.473, 13.595, 8.065], [0.135, 12.25, 12.303], [12.209, 8.187, 1.648], [3.051, 14.345, 10.687], [8.756, 3.641, 2.456], [10.438, 7.183, 4.975], [11.569, 12.782, 13.33], [6.287, 11.953, 5.844], [13.388, 4.699, 13.024], [7.404, 4.725, 11.305], [13.272, 9.282, 12.815], [2.48, 0.587, 4.32], [5.448, 8.111, 6.748], [4.429, 9.47, 1.009], [1.559, 1.073, 7.705], [1.304, 3.333, 0.256], [5.407, 11.732, 9.429], [9.397, 10.128, 6.932], [4.303, 5.571, 12.869], [5.164, 12.076, 13.045], [10.888, 2.413, 12.36], [9.391, 2.96, 8.935], [14.683, 2.795, 3.567], [2.914, 8.782, 4.425], [6.706, 8.025, 13.458], [2.192, 8.924, 12.823], [11.533, 0.242, 7.176], [11.426, 4.098, 5.163], [5.314, 6.48, 3.254], [13.613, 7.346, 8.14], [8.649, 1.682, 5.537], [5.186, 0.231, 7.545], [8.41, 11.509, 11.432], [14.416, 0.952, 12.914], [14.113, 6.386, 4.222], [13.233, 2.76, 9.76], [14.038, 13.35, 8.837], [1.49, 3.802, 11.366], [8.089, 1.701, 14.532], [9.738, 12.972, 4.536], [0.765, 10.518, 0.694], [14.346, 13.536, 5.337], [6.818, 0.051, 11.042], [9.582, 9.838, 14.485], [12.522, 4.455, 1.404], [8.287, 6.478, 7.94], [12.597, 9.921, 4.862], [10.946, 5.73, 10.436], [2.02, 6.932, 1.239], [5.713, 7.924, 10.1], [2.457, 12.556, 7.459], [9.106, 10.095, 3.123], [4.266, 1.852, 13.204], [8.734, 6.789, 1.528], [0.681, 9.765, 9.869], [3.135, 5.137, 5.786], [11.655, 11.37, 10.172]], "Si": [[14.223, 2.874, 1.311], [12.362, 7.841, 3.911], [6.251, 13.104, 7.819], [3.728, 3.595, 11.828], [3.166, 14.511, 8.403], [10.336, 9.458, 4.968], [10.045, 2.68, 4.009], [2.359, 8.944, 0.205], [11.128, 3.42, 10.316], [13.072, 4.408, 3.599], [9.975, 8.676, 1.528], [8.53, 12.148, 6.295], [6.43, 12.679, 11.289], [4.192, 7.058, 5.173], [13.142, 2.617, 12.07], [0.393, 10.25, 13.362], [0.627, 13.918, 7.221], [8.912, 5.107, 9.616], [4.698, 0.935, 11.156], [12.882, 11.431, 12.074], [6.125, 6.537, 11.844], [3.708, 7.874, 2.449], [10.3, 0.145, 5.282]], "Te": [[2.302, 6.59, 9.386], [8.769, 14.192, 14.167], [6.541, 12.611, 1.873], [9.802, 5.975, 14.274], [5.275, 2.094, 2.408], [1.141, 14.828, 2.254], [3.556, 13.176, 1.718], [13.104, 0.833, 0.194]]}}, "run_times": ["melt and quench on a learned NEP in LAMMPS, and an anneal on PET-MAD-S 1.6, 6 runs (98 to 102 atoms): 612 to 1,436 s each on 4 vCPUs (AMD EPYC, Intel Xeon).", "r²SCAN+rVV10 relaxation in VASP, 6 runs (98 to 102 atoms): 363 to 2,121 s each on 16 vCPUs (AMD EPYC, Intel Xeon).", "r²SCAN response to a field in VASP, 4 runs (98 to 102 atoms): 873 to 1,876 s each on 16 vCPUs (AMD EPYC, Intel Xeon).", "r²SCAN+rVV10 force constants in VASP, 3 runs (98 to 102 atoms): 683 to 791 s each on 16 vCPUs (AMD EPYC).", "r²SCAN+rVV10 elastic constants in VASP, 5 runs (98 to 102 atoms): 705 to 1,114 s each on 16 vCPUs (AMD EPYC, Intel Xeon).", "HSE06 levels in VASP, 4 runs (98 to 102 atoms): 142 to 298 s each on 16 vCPUs (AMD EPYC, Intel Xeon).", "r²SCAN optical spectrum in VASP, 4 runs (98 to 102 atoms): 420 to 850 s each on 16 vCPUs (AMD EPYC, Intel Xeon).", "r²SCAN+rVV10 elastic constants in VASP, with no result: 761 s on 16 vCPUs (Intel Xeon)."]}